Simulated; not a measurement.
{"formula": "Ti2Au6Al", "space_group": "P4_2/mnm", "property": "orbital make-up of the electronic states", "method": {"name": "r²SCAN, with Löwdin's projections of the states", "program": "our DFT code", "known_error": "In our tests on 61 crystals, our DFT code and VASP agreed within 0.05 eV on a centre and 1 point on a share nine times in ten, but another choice of orbitals often changes a share by 10 to 60% of itself, and typically moves a centre by 0.1 eV, or by 0.3 for an early metal's d and 0.7 for a metal's p."}, "notes": ["Our DFT code projects the states on free atoms' orbitals, made orthogonal by Löwdin's method, and our own script averages over energy, so counts and shares are approximate.", "A shell's centre is the mean energy of the middle 80% of its filled states, over all its element's atoms, and its marks are the means around their 10% and 90% points. Its count includes its share of the bonds, so a formally empty shell has one too.", "Energies are from the Fermi level, and states are counted down to −12 eV, or −17 for Ti 3d and Al 3p. A shell may have gaps between its marks, so its centre is a mean and needn't be a level. Weight in a distant band can pull a mark far out, and the centre too.", "Densities of states are of both spins, and are converged to about 5%, except beside narrow peaks and in dips. Those at the Fermi level are averaged over about 0.1 eV, so beside a steep edge they take in its tail.", "The rest of the states lies in shells that aren't named, such as most elements' outer s, or in no orbital, as between the atoms. Most metals' empty p shells aren't projected on, so their neighbours' counts and shares take in part of that weight.", "These states are calculated without spin–orbit coupling, which would split Au 5d."], "values": {"filled_shells": {"Ti 3d": {"electrons_per_atom": 2.9, "centre_eV": -2.29, "lower_mark_eV": -6.4, "upper_mark_eV": -0.2}, "Au 5d": {"electrons_per_atom": 9.6, "centre_eV": -5.29, "lower_mark_eV": -6.9, "upper_mark_eV": -3.5}, "Al 3p": {"electrons_per_atom": 2.7, "centre_eV": -4.56, "lower_mark_eV": -7.8, "upper_mark_eV": -0.8}}, "states_at_the_fermi_level_per_eV_per_atom": 0.52, "mean_states_per_eV_per_atom_in_ranges_from_the_fermi_level": {"−1.5 to 0 eV": 0.43, "−0.3 to 0 eV": 0.51, "0 to 0.3 eV": 0.49, "0 to 1.5 eV": 1.0}, "shares_at_the_fermi_level_percent": {"Ti 3d": 60, "Au 5d": 13, "Al 3p": 5, "the rest": 22}, "states_at_the_fermi_level_per_eV_per_atom_of_its_element": {"Ti 3d": 1.41, "Au 5d": 0.1, "Al 3p": 0.24}}, "structure": {"cell": {"a": 8.278, "c": 4.401}, "sites": [["Ti", "4f", 0.2971, 0.2971, 0], ["Au", "4g", 0.373, 0.627, 0], ["Au", "8i", 0.0306, 0.6771, 0], ["Al", "2a", 0, 0, 0]], "relaxed_in": "r²SCAN", "starting_structure": "a calculated one from the Alexandria database"}, "ground_state": {"method": "r²SCAN", "program": "our DFT code", "energy_above_hull_meV_per_atom": 59, "magnetic_order": "none"}, "notes_on_the_results": {"notes": ["Within 1.5 eV of the Fermi level the density of states, per eV and atom and averaged over about 0.1 eV, is highest (1.58) at +0.75 eV. It stays above half of that from +0.43 to +1.38 eV. Within 1.5 eV of the Fermi level it is lowest (0.35) at −1.05 eV."]}, "run_times": {"this_property": ["Our DFT code, r²SCAN single point with density of states (18 atoms, 200 k-points, 960-point k-mesh for the density of states): 46 s on 16 vCPUs (Intel Xeon)."]}}